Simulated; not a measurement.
{"title": "Diffusion of Ag through TiSi, by Si vacancies", "series": ["Ag in silicides, on a non-metal's site", "Guests in TiSi, on the Si site"], "method": "Plane-wave PAW DFT in our DFT code, in a neutral periodic cell of the ideal crystal, of fixed size, at 0 K, with no zero-point energy or spin–orbit coupling. The learned potential PET-MAD-S 1.6 proposed starting structures, and gives none of the values. r²SCAN relaxed them with quicker settings: a 2×2×2 k-mesh, a smearing of 0.2 eV, coarser grids, larger cores for a host's late metals, and plane waves that fade out around 390 eV. r²SCAN's energies are single points at those structures, on a 6×6×5 mesh (interpolated from a coarser one) with that cutoff at 450 eV and a search for lower electronic and magnetic states, and are extrapolated from a smearing of 0.1 eV to none. PBEsol, RPBE and optB86b-vdW gave single points on the coarse mesh, with spin only where r²SCAN has moments and with those structures stretched to each one's own lattice, and take r²SCAN's correction for the mesh.", "search": "The potential found 24 forms and tried 98 paths between them. r²SCAN then made 18 relaxations, screened the saddles that could matter by single points, and made 11 climbing-image elastic bands, from bent starts. No saddle's vibrations were calculated. The search allows one vacancy, within 5.0 Å of the guest, and at most one host atom on a wrong site, so it leaves out clusters of vacancies. This is diffusion through the perfect lattice, while in a real film grain boundaries are often much faster.", "definitions": "The migration barrier is the highest saddle of the lowest path found on which the guest can travel without end, over the defect's lowest form. The pair has to travel as a whole, so the vacancy must also get round the guest, or leave it and come back. A binding energy is positive where the two attract. The activation energies are the highest saddle over the lone guest on its site, with and without the cost of making the vacancy, and hold at low temperature while few guests are paired. But where a vacancy costs less than the binding energy, most guests on these sites are paired in equilibrium, so the one with equilibrium vacancies counts from the pair, and equals the migration barrier. Clusters aren't allowed for. A guest that prefers another sort of site has to pay that difference too. A removed host atom goes to a reservoir at either of two limits. Each is where the host meets that pure element (hexagonal close-packed Ti; diamond-cubic Si) or, if that comes first, where the other element's vacancies cost nothing. Each method has its own limits, which are named as in r²SCAN. These are outer bounds, which ignore antisites, the host's other compounds and any that the guest would form. A relaxation volume is by how much the defect would swell the crystal at a fixed shape (which the bulk modulus also assumes), and directions are on the conventional cell's three axes.", "known_errors": "Against measurements, the main method's activation energies with equilibrium vacancies, taken at a pure element's chemical potential or midway between the two and not at these records' narrower limits, were 51% off on average (2.25 eV, and at worst 101% too high, for Mo in MoSi₂) for 10 cases in TiC, ZrC, NbC, NiAl, MoSi₂, TiSi₂, CoSi₂ and TiN, and 9 were too high. That misses our mark for the values. The other functionals erred alike. The cell's size and the search's limits explain a part. The rest, which wasn't tested, is probably that real samples are off stoichiometry, and diffuse by clusters of defects or along boundaries. So diffusion in a real film may be many decades faster. The barrier wasn't checked apart from the other terms. In tests, a final mesh 1.6 times as dense moved 9 barriers by 0.01 eV on average (0.4% of their size, and 0.03 eV at most), and 21 vacancies' formation energies by 0.03 eV on average (1.4% of their size, and 0.13 eV at most). Cells of twice the size moved 14 barriers by 0.09 eV on average (3.0% of their size, and 0.39 eV at most), and 12 vacancies' formation energies by 0.07 eV on average (2.3% of their size, and 0.29 eV at most). VASP in our DFT code's place moved 7 barriers by 0.01 eV on average (0.3% of their size, and 0.02 eV at most), and 4 vacancies' formation energies by 0.01 eV on average (0.3% of their size, and 0.02 eV at most). The search can miss a lower path or form. Of 53 routes that a test searched again, twice as hard and with other potentials, 4 ended with a saddle or a resting form over 0.1 eV lower, and 2 with one that much higher, by up to 23% of the barrier. Binding energies are less sure in proportion. The denser mesh moved 7 of them by 0.03 eV on average (9% of their size, and 0.06 eV at most), and the larger cells moved 10 by 0.04 eV (10%, and 0.14 eV at most).", "doubts": ["Some of these results are doubtful; see the notes after them."], "host": {"name": "TiSi", "structure": "FeB type", "space_group": "Pnma (62)", "r²SCAN lattice constants, Å": [6.507, 3.631, 4.99], "r²SCAN bulk modulus, GPa": 155, "supercell": "96 sites, at least 11.91 Å from their images", "formation energy, eV per atom": {"r²SCAN": -0.81, "PBEsol": -0.85, "RPBE": -0.74, "optB86b-vdW": -0.77}, "r²SCAN mean Bader charges, e": {"Ti": 1.26, "Si": -1.26}, "r²SCAN chemical potentials, in eV from the pure elements'": {"Ti-rich": {"Ti": 0.0, "Si": -1.61}, "Si-rich": {"Ti": -1.61, "Si": 0.0}}}, "values": {"migration barrier, eV": {"r²SCAN": 3.05, "PBEsol": 2.89, "RPBE": 2.79, "optB86b-vdW": 2.84}, "vacancy's formation energy, eV": {"against pure Si": {"r²SCAN": 2.82, "PBEsol": 3.01, "RPBE": 2.55, "optB86b-vdW": 2.8}, "Ti-rich": {"r²SCAN": 1.21, "PBEsol": 1.3, "RPBE": 1.07, "optB86b-vdW": 1.25}, "Si-rich": {"r²SCAN": 2.82, "PBEsol": 3.01, "RPBE": 2.55, "optB86b-vdW": 2.8}}, "activation energy with equilibrium vacancies, eV": {"Ti-rich": {"r²SCAN": 4.22, "PBEsol": 4.16, "RPBE": 3.82, "optB86b-vdW": 4.05}, "Si-rich": {"r²SCAN": 5.83, "PBEsol": 5.87, "RPBE": 5.3, "optB86b-vdW": 5.6}}, "binding energy of the lowest pair, eV": {"r²SCAN": 0.04, "PBEsol": 0.03, "RPBE": 0.04, "optB86b-vdW": 0.05}, "activation energy at a fixed concentration of vacancies, eV": {"r²SCAN": 3.01, "PBEsol": 2.86, "RPBE": 2.75, "optB86b-vdW": 2.8}, "r²SCAN binding energy of a pair 4.91 Å apart, eV": -0.03, "the path's highest hop that moves the guest": {"in which": "the guest moves 3.24 Å", "its top over the lowest pair, eV": {"r²SCAN": 2.51, "PBEsol": 2.48, "RPBE": 2.31, "optB86b-vdW": 2.4}}, "directions": "That barrier is for travel along [1 0 0] or any equivalent. A vacancy that goes further than 5.0 Å from the guest wasn't tried, and might open more directions at that barrier.", "migration barrier in all three dimensions (an upper bound), eV": {"r²SCAN": 3.08, "PBEsol": 2.97, "RPBE": 2.8, "optB86b-vdW": 2.87}, "agreement": "r²SCAN, PBEsol, RPBE and optB86b-vdW put the migration barrier from 2.79 to 3.05 eV, a spread of 9% of r²SCAN's value."}, "rates": {"about": "Each is log₁₀ of a rate in s⁻¹, as ν exp(−E/kT) with that functional's energy. ν is 6.7 THz, the frequency in a sine-shaped well of the limiting hop's r²SCAN height, length and mass. That leaves out the entropy and the number of equivalent hops, which can add two or more decades, and an error of 0.1 eV is 0.75 decades at 400 °C.", "one pair's passages over the highest saddle": {"100 °C": {"r²SCAN": -28.4, "PBEsol": -26.3, "RPBE": -24.8, "optB86b-vdW": -25.6}, "400 °C": {"r²SCAN": -10.0, "PBEsol": -8.8, "RPBE": -8.0, "optB86b-vdW": -8.5}, "800 °C": {"r²SCAN": -1.5, "PBEsol": -0.8, "RPBE": -0.3, "optB86b-vdW": -0.5}}}, "the lowest form, in r²SCAN": {"form": "The guest is on a site of Si, 0.09 Å from its centre. Empty site: Si (4.9 Å from the guest).", "guest's nearest atoms' distances, Å": {"Si": [2.44, 2.44], "Ti": [2.66, 2.67, 2.68, 2.68, 2.68, 2.85, 2.87]}, "guest's Bader charge, e": -1.26, "guest's Bader volume, Å³": 20.5, "guest's moment, μB": 0.0, "relaxation volume, Å³": 4.4, "atoms around the guest (x y z from it, Å)": "Si -0.59 -1.82 1.52; Si -0.59 1.82 1.52; Ti -1.49 1.91 -1.12; Ti -1.49 -1.91 -1.12; Ti 0.87 0.00 -2.53; Ti 1.86 -1.91 0.18; Ti 1.86 1.91 0.18; Ti 0.83 0.00 2.73; Ti -2.46 0.00 1.48; Si 3.17 0.00 -0.96; Si -3.23 0.00 -0.97"}, "the highest saddle, in r²SCAN": {"on a hop in which": "an atom of Si moves 3.34 Å", "that atom's nearest atoms' distances, Å": {"Ti": [2.27, 2.27, 2.53, 2.66, 2.75]}, "guest's nearest atoms' distances, Å": {"Si": [2.44, 2.44], "Ti": [2.64, 2.64, 2.67, 2.69, 2.7, 2.82, 2.86]}, "guest's Bader charge, e": -1.35, "guest's Bader volume, Å³": 21.1, "guest's moment, μB": 0.01, "relaxation volume, Å³": 13.6, "atoms around the guest (x y z from it, Å)": "Si -0.54 1.81 1.54; Si -0.52 -1.83 1.52; Ti -1.49 1.92 -1.03; Ti 0.99 -0.05 -2.45; Ti -1.46 -1.95 -1.09; Ti 1.91 1.88 0.16; Ti 1.91 -1.89 0.17; Ti -2.42 -0.01 1.44; Ti 0.90 -0.02 2.71; Si -3.21 0.02 -1.08; Si 3.27 0.00 -0.97"}, "path": {"about": "Energies here are r²SCAN's with the quicker settings, over form A, which is the lowest with the final ones. These hops can be repeated without end, and each round advances the guest by 3.25 Å along [1 0 0] on average.", "forms": {"A": {"energy, eV": 0.0, "form": "The guest is on a site of Si, 0.09 Å from its centre. Empty site: Si (4.9 Å from the guest)."}, "B": {"energy, eV": 0.07, "form": "The guest is on a site of Si, 0.08 Å from its centre. Empty site: Si (3.9 Å from the guest)."}, "C": {"energy, eV": 0.09, "form": "The guest is on a site of Si, 0.04 Å from its centre. Empty site: Si (4.9 Å from the guest)."}, "D": {"energy, eV": 0.17, "form": "The guest is on a site of Si, 0.08 Å from its centre. Empty site: Si (3.3 Å from the guest)."}, "E": {"energy, eV": 0.1, "form": "The guest is on a site of Si, 0.1 Å from its centre. Empty site: Si (3.3 Å from the guest)."}, "F": {"energy, eV": 0.1, "form": "The guest is on a site of Si, 0.06 Å from its centre. Empty site: Si (4.0 Å from the guest)."}}, "hops": [{"from": "A", "to": "B", "in which": "an atom of Si moves 2.18 Å", "top, eV": 0.91}, {"from": "B", "to": "C", "in which": "an atom of Si moves 3.34 Å", "top, eV": 3.03}, {"from": "C", "to": "D", "in which": "an atom of Si moves 2.2 Å", "top, eV": 1.03}, {"from": "D", "to": "E", "in which": "the guest moves 3.24 Å", "top, eV": 2.47}, {"from": "E", "to": "F", "in which": "an atom of Si moves 2.22 Å", "top, eV": 1.02}, {"from": "F", "to": "B", "in which": "an atom of Si moves 3.34 Å", "top, eV": 3.02}, {"from": "B", "to": "A", "in which": "an atom of Si moves 2.18 Å", "top, eV": 0.91}]}, "notes_on_the_results": {"doubts": ["A host atom's hop limits the path, and atoms can take wrong sites well under its top. Cycles with two host atoms on wrong sites weren't tried, so the barrier is an upper bound."]}, "run_times": ["r²SCAN relaxation of the perfect supercell, in our DFT code (96 atoms): 67 s on 16 vCPUs (AMD EPYC).", "r²SCAN single points at the full cutoff, on the fine mesh with a search for lower electronic states, and on the coarse mesh, in our DFT code, 16 runs (95 to 96 atoms): 30 to 54 s each on one H100.", "single points in PBEsol, RPBE, optB86b-vdW, in our DFT code, 4 runs (95 to 96 atoms): 11 to 151 s each on one H100.", "relaxations of a reference crystal or molecule in each functional, in our DFT code, 8 runs (1 to 8 atoms): 6 to 63 s each on 8 vCPUs (AMD EPYC, Intel Xeon).", "a search for forms and paths with the learned potential PET-MAD-S 1.6, which only proposes structures (95 atoms): 1,143 s on 8 vCPUs (AMD EPYC).", "a stretch of the search for the lowest path, which is many r²SCAN relaxations and elastic bands, in our DFT code (95 atoms): 176 s on one H100.", "a search for single sites' forms with the learned potential PET-MAD-S 1.6, which only proposes structures, 2 runs (95 to 96 atoms): 45 to 282 s each on 4 vCPUs (Intel Xeon).", "r²SCAN relaxations of one site, in our DFT code, 2 runs (95 to 96 atoms): 70 to 105 s each on 8 vCPUs (AMD EPYC, Intel Xeon)."]}